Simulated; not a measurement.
{"material": "MoTeS on SnSe₂", "family": "stacked monolayers of unlike semiconductors", "design": {"first": "SnSe2", "second": "MoTeS"}, "what": "The band offsets of one monolayer on another. The barrier for an electron is the second sheet's conduction edge less the first's, and for a hole the first's valence edge less the second's. Where a sheet's two faces are of different elements, the one named last faces the other sheet. A polar sheet's free structure may be given either way up. No sheet's stability was tested. Structures are Cartesian, in Å.", "method": "Each free sheet is relaxed in r²SCAN+rVV10 within its structure type, after a rough relaxation in PBEsol. Its band edges against the vacuum are HSE06's, with r²SCAN's shift by spin–orbit coupling. A slightly strained common cell, relaxed in r²SCAN+rVV10, adds the dipole that joining makes. It stands for a twisted or incommensurate stack, on which the spacing and binding depend. The sheets' mixing of states and screening of each other are left out, as are excitons, and an alloy is one ordered cell. All is in VASP, without spin polarisation.", "check_against_measurements": {"summary": "No barrier for electrons was scored against a measurement in this family. Five between dichalcogenides of Mo, W or Pt were missed by 0.07 eV on average (Baranowski 2017, Li 2021, Catanzaro 2023, Zhao 2024, Zhang 2025). The one that was found for another sheet, from MoS₂ into BN, is converted from two measurements for holes that disagree (Xing 2020, Huberich 2026), and the calculation is 1.3 eV under their mean. The barrier for holes failed its check, mostly through doubtful measurements that it missed by up to 2.8 eV, as from WSe₂ into SnS₂ (Zribi 2019). It was 0.4 to 0.5 eV too small into BN from three dichalcogenides (Ulstrup 2019, Sushko 2020, Magorrian 2022), and 0.4 too large from MoSe₂ into PbI₂ (Xiao 2020). From WS₂ into GaS it is 0.97 eV, against 0.58 for stoichiometric GaS and 0.92 for a sulphur-poor film (Lu 2021). The least change below is a guess from those misses. No binding energy was checked.", "properties": {"barrier for electrons": {"bar": "unchecked", "least_change_taken_as_resolved": "0.6 eV"}}, "failed": {"barrier for holes": "an error in a change of 1.12 eV, against a bar of 0.35 and 1.07 for predicting no change, mostly through three doubtful measurements among nine"}}, "caution": "Some of these results are doubtful; see the notes after them.", "first": {"name": "SnSe2", "formula": "SnSe2", "structure_type": "octahedra, like CdI₂", "edges_against_the_facing_vacuum_eV": {"r2SCAN": {"valence": -6.34, "conduction": -5.214}, "HSE06": {"valence": -6.574, "conduction": -5.08}, "HSE06_with_spin_orbit_shift": {"valence": -6.52, "conduction": -5.068}}, "edges_in_this_cell's_zone": ["Γ", "M"], "gap_eV": 1.452, "least_direct_gap_eV": 1.83, "vacuum_rise_from_far_to_facing_side_eV": -0.0, "before_relaxing": {"symbols": ["Se", "Sn", "Se"], "cell": [[3.7037, 0.0, 0.0], [-1.85185, 3.207498, 0.0], [0.0, 0.0, 16.922763]], "positions": [[-0.0, 2.138332, 7.0], [0.0, 0.0, 8.461381], [1.85185, 1.069166, 9.922763]]}, "relaxed": {"symbols": ["Se", "Sn", "Se"], "cell": [[3.819432, 0.0, 0.0], [-1.909716, 3.307725, 0.0], [0.0, 0.0, 17.158352]], "positions": [[-0.0, 2.20515, 7.0], [-0.0, 0.0, 8.579176], [1.909716, 1.102575, 10.158352]]}}, "second": {"name": "MoTeS", "formula": "MoTeS", "structure_type": "trigonal prisms, like MoS₂", "edges_against_the_facing_vacuum_eV": {"r2SCAN": {"valence": -6.036, "conduction": -4.918}, "HSE06": {"valence": -6.316, "conduction": -4.807}, "HSE06_with_spin_orbit_shift": {"valence": -6.302, "conduction": -4.812}}, "edges_in_this_cell's_zone": ["0.06 Å⁻¹ from Γ", "K"], "gap_eV": 1.49, "least_direct_gap_eV": 1.747, "vacuum_rise_from_far_to_facing_side_eV": 1.564, "before_relaxing": {"symbols": ["S", "Mo", "Te"], "cell": [[3.1571, 0.0, 0.0], [-1.57855, 2.734129, 0.0], [0.0, 0.0, 17.622371]], "positions": [[-0.0, 1.822753, 7.0], [0.0, 0.0, 8.576602], [-0.0, 1.822753, 10.622371]]}, "relaxed": {"symbols": ["S", "Mo", "Te"], "cell": [[3.353592, 0.0, 0.0], [-1.676796, 2.904296, 0.0], [0.0, 0.0, 17.358721]], "positions": [[-0.0, 1.936197, 7.0], [-0.0, 0.0, 8.468787], [-0.0, 1.936197, 10.358721]]}}, "alignment": "type II, with electrons in SnSe₂ and holes in MoTeS, 1.18 eV apart", "barriers_from_first_into_second_eV": {"electron": 0.313, "hole": -0.275}, "stack": {"principal_strains": [[0.007, 0.007], [-0.0068, -0.0068]], "spacing_A": 3.343, "rigid_binding_meV_per_A2": 15.3, "rise_of_second_sheet_by_the_dipole_eV": 0.057, "before_relaxing": {"symbols": ["Se", "Sn", "Se", "Se", "Sn", "Se", "Se", "Sn", "Se", "S", "Mo", "Te", "S", "Mo", "Te", "S", "Mo", "Te", "S", "Mo", "Te"], "cell": [[6.661475, 0.0, 0.0], [3.330737, 5.769007, 0.0], [0.0, 0.0, 23.856073]], "positions": [[2.220492, 0.0, 7.0], [0.0, 0.0, 8.579176], [4.440983, 3.846004, 10.158352], [5.551229, 1.923002, 7.0], [3.330737, 1.923002, 8.579176], [4.440983, 0.0, 10.158352], [2.220492, 3.846004, 7.0], [6.661475, 3.846004, 8.579176], [1.110246, 1.923002, 10.158352], [3.640737, 2.093002, 13.497352], [1.975369, 3.054503, 14.966139], [3.640737, 2.093002, 16.856073], [6.971475, 2.093002, 13.497352], [5.306106, 3.054503, 14.966139], [6.971475, 2.093002, 16.856073], [5.306106, 4.977506, 13.497352], [0.31, 0.17, 14.966139], [5.306106, 4.977506, 16.856073], [8.636843, 4.977506, 13.497352], [3.640738, 0.17, 14.966139], [8.636843, 4.977506, 16.856073]]}, "relaxed": {"symbols": ["Se", "Sn", "Se", "Se", "Sn", "Se", "Se", "Sn", "Se", "S", "Mo", "Te", "S", "Mo", "Te", "S", "Mo", "Te", "S", "Mo", "Te"], "cell": [[6.661475, 0.0, 0.0], [3.330737, 5.769007, 0.0], [0.0, 0.0, 23.867487]], "positions": [[2.220008, -0.001334, 7.0], [0.00051, -0.00044, 8.57528], [4.439242, 3.843968, 10.150747], [5.552253, 1.923197, 7.001628], [3.330382, 1.922306, 8.57729], [4.437895, 0.003495, 10.148995], [2.220167, 3.847149, 7.001205], [6.661264, 3.846802, 8.575261], [1.115935, 1.92175, 10.145481], [3.64054, 2.091826, 13.48609], [1.975037, 3.053347, 14.967291], [3.640311, 2.092894, 16.866672], [6.966122, 2.094552, 13.498841], [5.304699, 3.055627, 14.967592], [6.971157, 2.092766, 16.867487], [5.30926, 4.980667, 13.489526], [0.310362, 0.170161, 14.967364], [5.305625, 4.977401, 16.866849], [8.639576, 4.97456, 13.492824], [3.642214, 0.169995, 14.967094], [8.636614, 4.977364, 16.867069]]}}, "notes_on_the_results": {"warnings": ["One barrier is too near zero for this method to settle the type of alignment."]}, "run_times": ["r²SCAN+rVV10 relaxation of a free sheet in VASP, on 8×8 k-points (3 atoms): 211 s on 16 vCPUs (AMD EPYC).", "r²SCAN and HSE06 bands of a free sheet in VASP, on 12×12 k-points (3 atoms): 139 s on 16 vCPUs (Intel Xeon).", "r²SCAN bands of a free sheet with spin–orbit coupling in VASP, on 24×24 k-points (3 atoms): 206 s on 16 vCPUs (AMD EPYC).", "r²SCAN+rVV10 relaxation of a free sheet in VASP, on 10×10 k-points (3 atoms): 472 s on 16 vCPUs (Intel Xeon).", "r²SCAN and HSE06 bands of a free sheet in VASP, on 18×18 k-points (3 atoms): 262 s on 16 vCPUs (Intel Xeon).", "r²SCAN bands of a free sheet with spin–orbit coupling in VASP, on 36×36 k-points (3 atoms): 470 s on 16 vCPUs (Intel Xeon).", "r²SCAN+rVV10 search for the stack's spacing in VASP, on 4×4 k-points (21 atoms): 309 s on 16 vCPUs (AMD EPYC).", "r²SCAN+rVV10 relaxation of the stack in VASP, on 4×4 k-points (21 atoms): 533 s on 16 vCPUs (AMD EPYC).", "r²SCAN+rVV10 energy and dipole of the stack in VASP, on 4×4 k-points (21 atoms): 313 s on 16 vCPUs (Intel Xeon).", "r²SCAN+rVV10 energy and dipole of the stack's lower sheet in VASP, on 4×4 k-points (9 atoms): 127 s on 16 vCPUs (AMD EPYC).", "r²SCAN+rVV10 energy and dipole of the stack's upper sheet in VASP, on 4×4 k-points (12 atoms): 290 s on 16 vCPUs (Intel Xeon)."]}